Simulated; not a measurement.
{"formula": "SrTiO3", "space_group": "Pm-3m", "property": "the elastic constants, and the bulk, shear and Young's moduli", "method": {"name": "small strains, starting from the crystal as relaxed in LDA", "program": "our DFT code", "run_in": "LDA", "as_run": ["Our DFT code strained the relaxed crystal, in LDA."], "in_general": "The cell is strained slightly along each independent direction, its atoms are relaxed, and the elastic constants are read from the stresses, in the ground state's own method and magnetic order. The moduli are Hill's means for a dense polycrystal at 0 K. They say how a perfect crystal gives at first, and nothing of when it yields or breaks. Our DFT code, VASP or ABINIT gives the forces and stresses, and our own scripts fit the constants to them. Outside our DFT code they also relax the atoms, and they correct VASP's stress for its cutoff."}, "notes": ["Our DFT code strained the relaxed crystal, in LDA."], "values": {"bulk_modulus_in_GPa": 202, "shear_modulus_in_GPa": 126, "Young's_modulus_in_GPa": 312}, "structure": {"cell": {"a": 3.854}, "sites": [["Sr", "1a", 0, 0, 0], ["Ti", "1b", 0.5, 0.5, 0.5], ["O", "3c", 0, 0.5, 0.5]], "relaxed_in": "LDA", "starting_structure": "a measured one from the Crystallography Open Database"}, "notes_on_the_results": {"notes": ["Elastic constants in GPa (atoms relaxed under strains of about 1%): C₁₁ = 384, C₁₂ = 111, C₄₄ = 119.", "A polycrystal, by Hill's mean: bulk modulus 202 GPa, shear modulus 126 GPa, Young's modulus 312 GPa, Poisson's ratio 0.24."]}, "run_times": {"this_calculation": ["Our DFT code, LDA relaxation in a fixed cell for the elastic constants, 2 runs (5 atoms, 500 k-points, 1 step): 3 s each on 4 vCPUs (Intel Xeon)."]}}